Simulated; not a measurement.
{"formula": "Ti3V2O9", "space_group": "C2/c", "property": "Bader charges", "method": {"name": "r²SCAN+U (U = 1.4 eV on Ti and 1 eV on V), with Bader's analysis of the density", "program": "our DFT code", "known_error": "In our tests on over 100 crystals, our DFT code's and VASP's mean charges of an element differed by 0.01 e in the median, and by about 0.3 e at most, in perchlorates, where our DFT code's match a calculation with all the electrons."}, "notes": ["Sites are numbered by element in the order of the structure's list, and are given only where an element's atoms differ by 0.05 e or more.", "A Bader charge is not an oxidation state: in a salt it's usually smaller, and in an alloy it also counts how the atoms share the space.", "Our own script averages the atoms' charges, and gives any maximum of the density on a bond between two like atoms of a non-metal or metalloid to those atoms.", "The remaining notes are on the crystal's structure and ground state.", "In our tests on oxides, the gap in r²SCAN with a U missed measured ones by 0.5 eV on average, and was about as often too wide as too narrow.", "r²SCAN+U can choose the wrong magnetic order, or give one to a crystal that really has none."], "values": {"mean_charges_e": {"Ti": 2.4, "V": 1.97, "O": -1.24}, "charges_of_unlike_sites_e": {"O1": -1.28, "O2": -1.27, "O3": -1.22, "O4": -1.22, "O5": -1.22}, "mean_basin_volumes_Å3": {"Ti": 6.8, "V": 8.0, "O": 12.1}}, "structure": {"cell": {"a": 16.96, "b": 5.032, "c": 7.075, "beta": 105.66}, "sites": [["Ti", "4a", 0, 0, 0], ["Ti", "8f", 0.2156, 0.0027, 0.076], ["V", "8f", 0.0749, 0.5004, 0.3953], ["O", "4e", 0, 0.8206, 0.25], ["O", "8f", 0.0442, 0.3402, 0.1261], ["O", "8f", 0.1082, 0.1436, 0.521], ["O", "8f", 0.1767, 0.33, 0.9332], ["O", "8f", 0.2263, 0.1734, 0.3209]], "relaxed_in": "r²SCAN+U (U = 1.4 eV on Ti and 1 eV on V)", "starting_structure": "a calculated one from the Open Quantum Materials Database"}, "ground_state": {"method": "r²SCAN+U", "program": "our DFT code", "energy_above_hull_meV_per_atom": 14, "magnetic_order": "antiferromagnetic"}, "run_times": {"this_property": ["Our DFT code, r²SCAN+U single point with Bader charges (28 atoms, 144 k-points, spin-polarised): 84 s on 16 vCPUs (AMD EPYC)."]}}